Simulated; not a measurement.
{"formula": "Sc2Se", "space_group": "C2/m", "property": "electric field gradients and quadrupole couplings", "method": {"name": "r²SCAN", "program": "dft", "known_error": "In our tests on 74 crystals, 83 quadrupole couplings of various elements lay typically 10% from the measured ones, and within 25% four times in five, though small ones can be far off."}, "notes": ["The gradients are for atoms at rest. Vzz is the tensor's principal value of largest size. A coupling is the size of eQVzz/h, for the isotope's tabulated quadrupole moment Q (Stone, IAEA, INDC(NDS)-0833, 2021). A site's number counts its element's sites in the structure's order."], "caution": "Some of these results are doubtful; see the notes after them.", "structure": {"cell": {"a": 10.615, "b": 3.555, "c": 7.539, "beta": 118.88}, "sites": [["Sc", "4i", 0.0654, 0, 0.3421], ["Sc", "4i", 0.3506, 0, 0.9501], ["Se", "4i", 0.3345, 0, 0.3188]], "relaxed_in": "r²SCAN", "starting_structure": "a calculated one from the Alexandria database"}, "values": {"sites": {"Sc1": {"Vzz_1e21_V_per_m2": 3.35, "asymmetry": 0.16, "Vzz_axis": "at 79° to its shortest bond (to Se)", "isotope": "45Sc", "quadrupole_coupling_size_MHz": 17.8, "highest_NQR_line_MHz": 3.81}, "Sc2": {"Vzz_1e21_V_per_m2": 0.89, "asymmetry": 0.56, "Vzz_axis": "along c (towards a neighbouring Se)", "isotope": "45Sc", "quadrupole_coupling_size_MHz": 4.72, "highest_NQR_line_MHz": 0.978}, "Se": {"Vzz_1e21_V_per_m2": 8.36, "asymmetry": 0.25}}}, "ground_state": {"method": "r²SCAN", "program": "dft", "energy_above_hull_meV_per_atom": 105, "magnetic_order": "none"}, "notes_on_the_results": {"notes": ["At Se, a coarser mesh of k-points may change the gradient by up to a quarter, or by 0.04 × 10²¹ V/m² where it is small.", "The remaining notes are on the crystal's structure and ground state.", "Another structure of this formula, one built by analogy with a form of Sc₂Te, in space group Pnma, lies 79 meV per atom below the crystal."]}, "run_times": {"this_property": ["r²SCAN single point with electric field gradients, 2 runs (6 atoms): 14 s (1,600 k-points) and 26 s (3,267 k-points) on 16 vCPUs (AMD EPYC)."]}}